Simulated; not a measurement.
{"formula": "BaTi2O5", "space_group": "Pnma", "property": "point defect", "of": {"defect": "Ba vacancy"}, "method": {"name": "HSE06 supercell at one k-point, with the atoms held where r²SCAN left them after a search in PBEsol, and corrected for its size", "program": "VASP 6.6.1, with our DFT code for the band gap and the permittivities, and pydefect 0.10.1 for the correction", "known_error": "This sort of defect wasn't checked systematically, but donors' levels deeper than 0.1 eV were 0.3 eV from measured ones on average, and anion vacancies' 0.5 eV."}, "notes": ["Charges from +4 to −2 were calculated, in a supercell of 96 atoms whose images lie 10.3 Å apart. There, at one mean-value k-point, away from Γ, VASP relaxed 48 defect structures with PBEsol, and then, with r²SCAN, the best at each charge that the defect held. A relaxation stops, often at its first step in the second functional, once it is predicted to gain under 4 meV more in the first or 8 meV in the second, and that gain is counted. One that runs out of steps may have up to 50 meV left. The size correction (after Kumagai and Oba) uses a static permittivity of 15 to 25 by axis.", "The remaining notes are on the crystal's structure and ground state.", "In a wide-gap oxide of Ti, V, Nb, Ta, Mo or W, the gap in r²SCAN is typically 0 to 15% below the measured edge of absorption, by our tests."], "caution": "Some of these results are doubtful; see the notes after them.", "structure": {"cell": {"a": 10.304, "b": 3.919, "c": 10.913}, "sites": [["Ba", "4c", 0.05, 0.25, 0.177], ["Ti", "4c", 0.1468, 0.25, 0.5923], ["Ti", "4c", 0.2662, 0.25, 0.8974], ["O", "4c", 0.0996, 0.25, 0.9246], ["O", "4c", 0.1992, 0.25, 0.417], ["O", "4c", 0.2654, 0.25, 0.7201], ["O", "4c", 0.3258, 0.25, 0.0694], ["O", "4c", 0.4893, 0.25, 0.8508]], "relaxed_in": "r²SCAN", "starting_structure": "a calculated one from the Materials Project"}, "values": {"stable_charges": null, "transition_levels": null}, "ground_state": {"method": "r²SCAN", "program": "our DFT code", "energy_above_hull_meV_per_atom": 1, "magnetic_order": "none"}, "notes_on_the_results": {"notes": ["VASP then ran HSE06 on seven of the defect's structures and on the perfect cell, with the atoms held. Those are the states that were stable in r²SCAN or might become so, and the hybrid hasn't tested any other charge. The valence-band top is the perfect cell's highest level, moved by r²SCAN's step from its k-point to the true top, and the gap of 4.5 eV is HSE06's by our DFT code.", "Its levels in HSE06 aren't settled, since not every run finished soundly.", "Counting from the valence-band top, the study from r²SCAN's energies, in the same gap, has (+4/+3) at 0.20 eV; (+3/+2) at 1.02 eV; (+2/+1) at 1.46 eV; (+1/−2) at 1.50 eV. Not all of that study's levels are settled.", "These further numbers aren't settled. By HSE06's own states, at +3, +2, +1, 0, −1 and −2, (+3/+2) lies 1.00 eV above the valence-band top, the metastable (−1/−2) lies 1.19 eV above the valence-band top, (+2/+1) lies 1.55 eV above the valence-band top and (+1/−2) lies 1.60 eV above the valence-band top."]}, "run_times": {"this_property": ["Our DFT code, r²SCAN single point (32 atoms, 24 k-points): 22 s on 4 vCPUs (AMD EPYC).", "Our DFT code, HSE06 single point with band energies (32 atoms, 12 k-points, bands at 1 k-point): 1.8 min on 16 vCPUs (AMD EPYC).", "Our DFT code, r²SCAN single point with band energies (32 atoms, 48 k-points, bands at 4 k-points): 11 s on 16 vCPUs (AMD EPYC).", "Our DFT code, r²SCAN DFPT Γ-point phonons, permittivity and Born charges with their ground state (32 atoms, 24 k-points, further k-points of its own for the field's response): 1.7 min on 16 vCPUs (AMD EPYC).", "pydefect, finite-size charge corrections, 53 runs: 2 to 7 s each on 4 vCPUs (AMD EPYC), summing to 2.3 min.", "Its runs, timed or not, include those on the perfect crystal, and the semilocal search for the defect's structures."]}}